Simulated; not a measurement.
{"formula": "NiP", "space_group": "Cmc2_1", "property": "relaxed structure and formation energy", "method": {"name": "r²SCAN", "program": "dft", "known_error": "On compounds other than oxides and halides in our tests, it missed measured formation enthalpies by 0.06 eV per atom and volumes by 1.6% on average. Its competing phases and elements may have used any of our builds. Put on one zero, their energies agreed within 0.13 meV per atom in nine of ten, but about one magnetic run in fifty ended in another state."}, "notes": ["A learned potential took the relaxation's first steps, and DFT finished it. No distortion of lower symmetry was looked for, except any that an order of spins or orbitals brings, so the crystal may be unstable against one.", "The hull is built from a list of measured and predicted phases of these elements, in the same method. Most of those were relaxed by a learned potential and then loosely by DFT, which in a few left the potential's cell as it was.", "In our tests the cohesive energies of 22 transition metals missed by 0.4 eV per atom on average, and a compound carries its elements' errors in proportion.", "The states at the Fermi level are averaged over about 0.1 eV.", "A label such as Ni1 counts that element's sites, in the structure's order.", "The formation energy is relative to ferromagnetic fcc Ni and black P (measured enthalpies usually start from red P or else from white P, which lies higher)."], "structure": {"cell": {"a": 10.098, "b": 5.89, "c": 4.941}, "sites": [["Ni", "4a", 0, 0.0527, 0], ["Ni", "8b", 0.1463, 0.4437, 0.0303], ["P", "4a", 0, 0.3115, 0.3423], ["P", "8b", 0.1602, 0.1876, 0.6934]], "relaxed_in": "r²SCAN", "before_relaxation": {"source": "a calculated one from the Materials Project", "space_group": "Cmc2_1", "cell": {"a": 10.104, "b": 5.889, "c": 4.933}, "sites": [["Ni", "4a", 0, 0.0531, 0], ["Ni", "8b", 0.1465, 0.4439, 0.0298], ["P", "4a", 0, 0.3118, 0.3422], ["P", "8b", 0.16, 0.1873, 0.6928]]}}, "values": {"formation_energy_eV_per_atom": -0.442, "energy_above_hull_meV_per_atom": 45, "cohesive_energy_eV_per_atom": 4.46, "band_gap_eV": 0.0, "states_at_fermi_level_per_eV_per_atom": 0.37, "unenhanced_sommerfeld_coefficient_mJ_per_K2_per_mol_of_atoms": 0.88, "density_g_per_cm3": 6.08, "volume_Å3_per_atom": 12.25, "magnetic_order": "none", "dimensions_of_bonding": 3, "is_polar": true, "nearest_neighbours_Å": {"Ni–P": 2.25}, "neighbours": {"Ni1": "6 P (2 at 2.28 and 4 at 2.35 Å) and 4 Ni (2 at 2.55 and 2 at 2.74 Å) [NiP₆ octahedron, angles 65 to 105°]", "Ni2": "6 P (5 at 2.25 to 2.32 and 1 at 2.94 Å) and 4 Ni (2 at 2.56, 1 at 2.74 and 1 at 2.96 Å) [NiP₆ octahedron, uneven bonds, angles 66 to 108°]", "P1": "6 Ni (2 at 2.26, 2 at 2.27 and 2 at 2.28 Å) and 2 P at 2.48 Å", "P2": "6 Ni (5 at 2.25 to 2.35 and 1 at 2.94 Å) and 1 P at 2.48 Å"}, "lowest_mixture_of_other_formulas": [{"formula": "Ni5P4", "space_group": "P6_3mc", "share_of_atoms": 0.75, "formation_energy_eV_per_atom": -0.504, "structure_is_from": "the Materials Project"}, {"formula": "NiP2", "space_group": "Pnnm", "share_of_atoms": 0.25, "formation_energy_eV_per_atom": -0.436, "structure_is_by_analogy": true}], "energy_above_that_mixture_meV_per_atom": 45}, "measured": ["Measured on NiP (Pbca): volume 12.72 Å³/atom (diffraction)."], "notes_on_the_results": {"notes": ["Through its 6 P, each Ni shares faces with 2 Ni, edges with 6 Ni, and corners with 12 Ni (Ni–P–Ni 113 to 137°).", "Another structure of this formula, a measured one (COD 1537574) in space group Pbca, lies 28 meV per atom below the crystal. That structure has a formation energy of −0.470 eV per atom and 12.5 Å³ per atom, and is listed with 16 atoms in its primitive cell. On its own mesh of k-points, that structure's gap is zero in r²SCAN.", "The NiP₂ in the mixture lies 20 meV per atom below a measured form, which is in space group C2/c (COD 1526196).", "No lower state came from starting with parallel spins."]}, "run_times": {"relaxation_and_ground_state": ["r²SCAN single point, 5 runs (12 atoms): from 10 s (216 k-points, light settings) to 26 s (600 k-points) on 4 vCPUs (AMD EPYC), summing to 88 s.", "r²SCAN relaxation (12 atoms, 256 k-points, 6 steps): 15 s on 16 vCPUs (AMD EPYC).", "r²SCAN single point with band energies (12 atoms, 300 k-points, bands at 286 k-points): 24 s on 16 vCPUs (AMD EPYC).", "Together these used 16 vCPU-minutes."]}}